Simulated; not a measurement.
{"formula": "C2H3CuN4S", "space_group": "P2_1/c", "property": "band gap", "method": {"name": "HSE06, without phonons or spin–orbit coupling, but for the values that name the coupling", "program": "dft", "known_error": "In our tests on 80 compounds of Cu or Ag, HSE06 missed the measured gap by 0.35 eV on average, and was usually too narrow."}, "notes": ["HSE06's band edges were sought on its k-mesh, at points where the ground state's bands lie at or near their edges, and where its own levels pointed to a narrower gap. So a place that symmetry doesn't fix is usually taken from those bands, and is only rough.", "Coordinates of k are in the reciprocal axes of the conventional cell.", "The remaining notes are on the crystal's structure and ground state.", "Another structure of this formula may hold other molecules, as an isomer does, and then isn't a form of the same compound."], "values": {"band_gap_eV": 3.62, "gap_type": "indirect", "valence_top_at": "zone-boundary point k = (0.5, 0, 0)", "conduction_bottom_at": "near k = (0, 0.08, 0)", "least_direct_gap_eV": 3.73, "least_direct_gap_at": "zone-boundary point k = (0.5, 0, 0)", "band_gap_with_spin_orbit_eV": 3.62}, "structure": {"cell": {"a": 7.529, "b": 6.457, "c": 10.766, "beta": 117.52}, "sites": [["Cu", "4e", 0.0085, 0.0929, 0.1583], ["C", "4e", 0.2134, 0.0156, 0.4648], ["C", "4e", 0.4313, 0.6934, 0.6193], ["N", "4e", 0.0738, 0.1892, 0.9168], ["N", "4e", 0.1214, 0.1497, 0.359], ["N", "4e", 0.1345, 0.2299, 0.0509], ["N", "4e", 0.223, 0.0847, 0.5841], ["H", "4e", 0.33, 0.6835, 0.6656], ["H", "4e", 0.447, 0.1991, 0.3228], ["H", "4e", 0.4925, 0.5408, 0.6186], ["S", "4e", 0.2963, 0.7244, 0.9389]], "relaxed_in": "r²SCAN+rVV10", "starting_structure": "a measured one from the Crystallography Open Database"}, "ground_state": {"method": "r²SCAN+rVV10", "program": "dft", "energy_above_hull_meV_per_atom": 314, "band_gap_eV": 2.45, "magnetic_order": "none"}, "notes_on_the_results": {"notes": ["Spin–orbit coupling doesn't change the gap in r²SCAN on this structure, and so is taken not to change HSE06's.", "The remaining notes are on the crystal's structure and ground state.", "Its volume ends 5% smaller than in the measured structure from which it began. The calculation leaves out thermal and zero-point expansion.", "Another structure of this formula, a measured one (COD 8107007) in space group P2_1/c too but with its atoms arranged differently, lies 28 meV per atom below the crystal."]}, "run_times": {"this_property": ["HSE06 single point with band energies (44 atoms, 24 k-points, bands at 5 k-points): 41 s on 16 vCPUs (AMD EPYC).", "r²SCAN single point (44 atoms, 24 k-points): 16 s on 4 vCPUs (AMD EPYC).", "r²SCAN single point (44 atoms, 80 k-points): 11 s on 16 vCPUs (AMD EPYC).", "r²SCAN single point with band energies, 3 runs (44 atoms, 24 k-points): from 9 s (bands at 10 k-points) to 19 s (bands at 76 k-points) on 16 vCPUs (AMD EPYC), summing to 37 s.", "r²SCAN+SOC single point with band energies (44 atoms, 24 k-points, with a search for the band edges over many further k-points): 27 s on 16 vCPUs (AMD EPYC).", "Together these used 32 vCPU-minutes.", "Of these, the runs added for a study of the band edges with spin–orbit coupling (methods run: r²SCAN, r²SCAN+SOC) used 21 vCPU-minutes.", "A calculation may also rest on runs that weren't added for it."]}}